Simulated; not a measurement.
{"formula": "MoO2", "space_group": "P4_2/mnm", "property": "an error bar on a formation energy", "method": {"name": "BEEF-vdW's ensemble, starting from the crystal as relaxed in r²SCAN+U (U = 2.7 eV on Mo)", "program": "VASP 6.6.1", "settings": {"compare": "elements"}, "run_in": "BEEF-vdW", "as_run": ["Energies in BEEF-vdW, by VASP. Each spread is one standard deviation over its ensemble of functionals, with the structures and densities held.", "The crystal was relaxed again in BEEF-vdW, from its ground state's magnetic order, and its volume grew by 1.7%."], "by_quantity": ["formation energy: BEEF-vdW, with its ensemble's spread"], "in_general": "The crystal, its elements and competing phases are relaxed in BEEF-vdW, which has an ensemble of variants (Wellendorff et al., 2012). All variants are GGAs with the same dispersion, so their spread misses shared errors. Of our 124 nonmagnetic compounds, 65% had a measured enthalpy within one spread. BEEF-vdW's formation enthalpies averaged 0.18 eV per atom too shallow for insulators, 0.12 for carbides, nitrides and borides, and about right for intermetallics. VASP gives the energies, their parts, forces and stresses, and ASE makes the ensemble's members from the parts. Our own scripts step the structures to their minima, take differences between phases, and work out the members' spread and shares."}, "notes": ["Energies in BEEF-vdW, by VASP. Each spread is one standard deviation over its ensemble of functionals, with the structures and densities held.", "It wasn't set against any competing phase.", "BEEF-vdW is run without the Hubbard U that the ground state had on Mo, so a partly filled shell's gap may shrink or close.", "All the ensemble's functionals are GGAs, so its spread leaves out what a U or exact exchange would do to d or f electrons with moments. Our 124 test compounds had no moments."], "structure": {"cell": {"a": 4.655, "c": 3.201}, "sites": [["Mo", "2a", 0, 0, 0], ["O", "4f", 0.3033, 0.3033, 0]], "relaxed_in": "r²SCAN+U (U = 2.7 eV on Mo)", "starting_structure": "a calculated one from the Materials Project"}, "values": {"formation_energy_in_BEEF-vdW_in_eV_per_atom": -1.759, "spread_of_the_formation_energy_over_BEEF-vdW's_ensemble_in_eV_per_atom": 0.31}, "notes_on_the_results": {"notes": ["The crystal was relaxed again in BEEF-vdW, from its ground state's magnetic order, and its volume grew by 1.7%.", "Formation energy: −1.759 eV per atom, with a spread of 0.310, from bcc Mo (space group Im-3m) and O₂ molecules."], "on_the_method": {"uncertainty_of_the_calculation": {"formation energy": "0.31 eV per atom"}}}, "run_times": {"this_calculation": ["VASP, BEEF-vdW single point, 2 runs (12 atoms, spin-polarised): 69 s (36 k-points, light settings) and 6.2 min (360 k-points) on 16 vCPUs (AMD EPYC).", "The learned potential PET-OMat, finite-difference Hessian to precondition DFT's relaxation, 2 runs (12 atoms): 8 to 10 s each on 4 vCPUs (AMD EPYC).", "VASP, BEEF-vdW relaxation, 2 runs (12 atoms, spin-polarised): 11 min (360 k-points, 3 steps) and 12 min (160 k-points, 4 steps) on 16 vCPUs.", "VASP, BEEF-vdW single point with its error ensemble, 3 runs: from 14 s (1 atom, 19×19×19 k-mesh) to 5.5 min (12 atoms, 360 k-points, spin-polarised) on 16 vCPUs (AMD EPYC), summing to 10 min.", "Together these used 11 vCPU-hours."]}}